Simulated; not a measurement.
{"formula": "ScAl", "space_group": "Pbcm", "property": "magnetic ground state among collinear orders", "method": {"name": "r²SCAN", "program": "dft", "known_error": "On metals with no moment on V to Ni or in an f shell in our tests, it told rightly whether a magnet has a net moment or is an antiferromagnet in 4 of 7, gave moments to 7 of 18 that have no magnetic order, and made weak magnets' moments several times too large. Its competing phases and elements may have used any of our builds. Put on one zero, their energies agreed within 0.13 meV per atom in nine of ten, but about one magnetic run in fifty ended in another state."}, "notes": ["The moments are spins alone, and a site's is that within a sphere whose radius is about 0.4 of its atom's shortest bond.", "A label such as Sc1 counts that element's sites, in the structure's order.", "The polarisation is averaged over about 0.1 eV."], "caution": "Some of these results are doubtful; see the notes after them.", "structure": {"cell": {"a": 5.542, "b": 10.795, "c": 5.321}, "sites": [["Sc", "4d", 0.1039, 0.1701, 0.25], ["Sc", "4d", 0.3458, 0.4824, 0.25], ["Al", "4c", 0.5677, 0.25, 0], ["Al", "4d", 0.1489, 0.9072, 0.25]], "relaxed_in": "r²SCAN", "starting_structure": "a guess, made by putting other elements into another crystal's structure, and relaxing or resizing it with learned potentials"}, "values": {"magnetic_order": "ferromagnetic", "kind_of_order_is_decided_in_this_method": false, "net_moment_μB_per_formula_unit": 0.23, "magnetisation_T": 0.067, "site_moments_μB": {"Sc1": 0.11, "Sc2": 0.13}, "spin_polarisation_at_fermi_level_percent": 14, "list_of_orders": [{"order": "parallel spins", "energy_meV_per_magnetic_atom": 0}, {"order": "no moments", "energy_meV_per_magnetic_atom": 2.3}]}, "ground_state": {"method": "r²SCAN", "program": "dft", "energy_above_hull_meV_per_atom": 19}, "notes_on_the_results": {"notes": ["By their coarse meshes of k-points, the list's energies can be several meV off.", "The crystal lies 19 meV per atom above another structure of this formula, one from OQMD in space group Pbam.", "Another structure of this formula, one from the Materials Project in space group Pm-3m, lies 12 meV per atom below the crystal.", "The magnetic order is undecided, since the lowest states are too close to rank with confidence. The values are for one of them. DFT often gives a metal weak moments that the real one lacks, so this one's may not be real.", "No state is clearly lower than this one, of those found from seven collinear starts. The list's distances and energies, per Sc, are from rougher runs with fewer k-points, on the structure relaxed from parallel spins. With the full k-points, and relaxed only where that promised a gain, the best other state lies 2.4 meV per Sc higher. One rougher run, whose opposed spins are slight within the atomic spheres, ended 0.1 meV per Sc below parallel spins, and isn't counted among the other states."]}}